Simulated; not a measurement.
{"formula": "TbBi", "space_group": "Fm-3m", "property": "optical response and colour of a metal", "method": {"name": "r²SCAN+rVV10", "program": "our DFT code", "known_error": "In our tests on 21 metals, its reflectance near 633 nm missed the measured one by 4 percentage points in the median, but by 19 to 28 in copper, TiN and AuAl₂, and in an earlier test by 38 in VN."}, "notes": ["The spectrum is that of independent particles, without local fields or spin–orbit coupling. The free electrons' damping isn't calculated, but taken as 0.1 eV. The transitions between bands are smeared by 0.1 eV, and their lifetimes, which would smooth peaks and dips, are left out.", "A reflectance is a flat surface's at normal incidence, and the colour is that of its mirror reflection in daylight. They and ε are means over polarisations. The film is free-standing and has that mean ε, and the sunlight is AM1.5G. The sphere is far smaller than the wavelength, and a value for a range is a mean over photon energy. The dip is the lowest clear local minimum from 390 to 750 nm, and its place is only rough.", "The 4f electrons of Tb are held in the core, so every transition from or to them is missing.", "The lowest plasmon is taken as the first energy at which ε₁ rises through zero with an ε₂ under 2, or under 5 if that zero is sharp. The strongest peak of energy loss can lie far higher. Over 8 eV ε₁ often grazes zero, so the plasmon can be many eV wide, and another zero could have counted. Its energy hasn't been tested against measurement.", "The remaining notes are on the crystal's structure and ground state.", "Tb is calculated as trivalent, with its 4f electrons held in the core, so their moment and levels are left out. Its PAW file is pslibrary's, regenerated with an added f projector that was set by agreement with VASP.", "The ground state's values with spin–orbit coupling are our DFT code's without it, plus the changes that VASP finds in r²SCAN, since our DFT code can't add it with our PAW files that hold 4f electrons in the core."], "structure": {"cell": {"a": 6.292}, "sites": [["Tb", "4a", 0, 0, 0], ["Bi", "4b", 0.5, 0.5, 0.5]], "relaxed_in": "r²SCAN+rVV10", "starting_structure": "a measured one from the Crystallography Open Database"}, "values": {"unscreened_plasma_energy_of_free_electrons_eV": 2.39, "lowest_plasmon_eV": 12.98, "interband_onset_eV": null, "reflectance_percent": {"450 nm": 41, "550 nm": 41, "633 nm": 41, "650 nm": 41}, "permittivity_at_633_nm": {"ε1": 9.2, "ε2": 13}, "dip_in_reflectance": {"wavelength_nm": 580, "reflectance_percent": 41}, "interband_ε2": {"0.5 eV": 6.8, "0.75 eV": 2.8, "1 eV": 14, "1.25 eV": 16, "1.5 eV": 14, "2 eV": 13, "3 eV": 13, "5 eV": 9.1}, "colour_CIELAB": {"L*": 70, "a*": 0, "b*": 0, "C*": 0}, "sunlight_absorbed_by_an_opaque_piece_percent": 58, "daylight_through_a_10_nm_film_percent": 32, "absorption_of_a_small_sphere_in_water_um2_per_um3": {"400 to 700 nm": 12, "700 to 1350 nm": 4.7}, "mean_interband_ε2_from_800_to_2500_nm": 11}, "ground_state": {"method": "r²SCAN+rVV10", "program": "our DFT code", "energy_above_hull_meV_per_atom": 0, "magnetic_order_without_4f_moments": "none"}, "notes_on_the_results": {"notes": ["The mean ε₁ first rises through zero at 0.56 eV, but with an ε₂ of 8.0 that is too damped to count as a plasmon. The lowest zero that is sharp, or has little loss, is the plasmon at 12.98 eV.", "Up to 8 eV, the mean ε₂ of the transitions between bands has local peaks of 16 at 1.2 eV and 8.5 at 6.7 eV. It is already over 1 at 0.3 eV, the lowest energy that is looked at, so no onset is given. A clear window, in which it stays under 1 just above the plasmon, is looked for only where the plasmon lies under 5 eV.", "Between 0.5 and 5 eV, a small sphere of it in water absorbs with its most prominent peak at 0.56 eV, where its cross-section for each volume is 6.3 μm² per μm³ and ε is −0.04 + 8.1i. By 5 eV that cross-section has risen further, to 59. The sphere's plasmon needs ε₁ near −3.5 and a small ε₂."]}, "run_times": {"this_property": ["Our DFT code, r²SCAN+rVV10 single point with independent-particle optics (2 atoms, 1,024 k-points, 23 empty bands): 31 s on 4 vCPUs (AMD EPYC)."]}}